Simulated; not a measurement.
{"formula": "BaSrInSn", "space_group": "Amm2", "property": "Bader charges", "method": {"name": "r²SCAN, with Bader's analysis of the density", "program": "our DFT code", "known_error": "In our tests on over 100 crystals, our DFT code's and VASP's mean charges of an element differed by 0.01 e in the median, and by about 0.3 e at most, in perchlorates, where our DFT code's match a calculation with all the electrons."}, "notes": ["A Bader charge is not an oxidation state: in a salt it's usually smaller, and in an alloy it also counts how the atoms share the space.", "Our own script averages the atoms' charges, and gives any maximum of the density on a bond between two like atoms of a non-metal or metalloid to those atoms.", "Electrons between the atoms, as in an electride, count as an atom's unless the density has a maximum there.", "The values leave out spin–orbit coupling."], "structure": {"cell": {"a": 4.743, "b": 5.057, "c": 12.803}, "sites": [["Ba", "2a", 0, 0, 0], ["Sr", "2b", 0.5, 0, 0.2776], ["In", "2b", 0.5, 0, 0.5762], ["Sn", "2a", 0, 0, 0.7171]], "relaxed_in": "r²SCAN", "starting_structure": "a calculated one from the Alexandria database"}, "values": {"mean_charges_e": {"Ba": 1.18, "Sr": 1.35, "In": -1.04, "Sn": -1.49}, "mean_basin_volumes_Å3": {"Ba": 32.8, "Sr": 24.4, "In": 45.5, "Sn": 50.9}}, "ground_state": {"method": "r²SCAN", "program": "our DFT code", "energy_above_hull_meV_per_atom": 33, "magnetic_order": "none"}, "run_times": {"this_property": ["Our DFT code, r²SCAN single point with Bader charges (4 atoms, 1,408 k-points): 46 s on 4 vCPUs (AMD EPYC)."]}}